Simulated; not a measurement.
{"formula": "CeCu2Si2", "space_group": "I4/mmm", "property": "relaxed structure and ground state", "method": {"name": "rVV10", "program": "VASP 6.6.1", "in_general": "The crystal is relaxed with density functional theory in VASP, a plane-wave PAW code, using rVV10, a nonlocal van der Waals functional, with spin. DFT starts from a learned potential's guess (PET-MAD or PET-OMat) where that lies near the starting structure, and from the starting structure too where the guess goes far. A few collinear magnetic orders are tried wherever a moment survives, and the relaxation keeps the starting symmetry unless such an order lowers it. All this is at 0 K, for perfectly ordered crystals, without zero-point energy, spin–orbit coupling or a Hubbard U. VASP gives the energies, forces and stresses, and our own optimiser moves the atoms and the cell, with the stress corrected for the finite cutoff."}, "notes": ["Ce's 4f electrons are in the valence. Functionals often place such levels poorly, and we haven't tested rVV10 on them."], "values": {"volume_Å3_per_atom": 16.69, "density_g_per_cm3": 6.44, "formation_energy_eV_per_atom": -0.507, "band_gap_eV": 0.0, "magnetic_order": "none"}, "structure": {"cell": {"a": 4.115, "c": 9.857}, "sites": [["Ce", "2a", 0, 0, 0], ["Cu", "4d", 0, 0.5, 0.25], ["Si", "4e", 0, 0, 0.3795]], "relaxed_in": "rVV10", "starting_structure": "a measured one from the Crystallography Open Database", "before_relaxation": {"space_group": "I4/mmm", "cell": {"a": 4.092, "c": 9.91}, "sites": [["Ce", "2a", 0, 0, 0], ["Cu", "4d", 0, 0.5, 0.25], ["Si", "4e", 0, 0, 0.3794]]}}, "measured": ["Measured at 198 K: a = 4.092 Å and c = 9.910 Å (Cao et al., Crystal Growth & Design, 2011; COD 4500157). The relaxed volume is 0.6% larger. In the measured cell, the relaxed fractional coordinates put every atom within 0.01 Å of its measured place."], "notes_on_the_results": {"notes": ["Relaxed CeCu₂Si₂: space group I4/mmm, 5 atoms in the primitive cell, 16.69 Å³ per atom, 6.44 g/cm³", "Neighbours: Ce has 8 Si at 3.14 Å and 8 Cu at 3.21 Å [2 more Si at 3.74 Å]. Cu has 4 Si at 2.42 Å, 4 Cu at 2.91 Å and 4 Ce at 3.21 Å. Si has 1 Si at 2.38 Å, 4 Cu at 2.42 Å and 4 Ce at 3.14 Å [1 more Ce at 3.74 Å].", "Formation energy: −0.507 eV per atom, from fcc Ce (space group Fm-3m), fcc Cu (space group Fm-3m) and Si (space group Fd-3m).", "Magnetism: no moments.", "No state is clearly lower than this one, of those found from five collinear starts. On the structure relaxed from parallel spins, rougher runs with fewer k-points give the states these energies in meV per Ce, by the share of Ce–Ce pairs that are opposed: none at 4.11 Å and all at 5.72 Å (0.4 μB on Ce), −3.1; half at 4.11 Å and half at 5.72 Å (0.4 μB on Ce), −2.1; no moments, −0.7; parallel (0.2 μB on Ce), 0; all at 4.11 Å and half at 5.72 Å (0.3 μB on Ce), +0.5. With the full k-points, and relaxed only where that promised a gain, this state lies 0.4 meV per Ce below parallel spins. This order promised next to none, so its structure is the one to which the parallel start relaxed.", "Band gap (rVV10): none, so it is a metal. The density of states at the Fermi level, averaged over about 0.1 eV, is 0.83 per eV per atom."]}, "run_times": {"this_calculation": ["VASP, rVV10 single point, 9 runs: from 28 s (5 atoms, 75 k-points, spin-polarised, light settings) to 3.6 min (10 atoms, 288 k-points, spin-polarised) on 16 vCPUs, summing to 17 min.", "The learned potential PET-OMat, finite-difference Hessian to precondition DFT's relaxation (5 atoms): 13 s on 4 vCPUs (Intel Xeon).", "VASP, rVV10 relaxation (5 atoms, 243 k-points, spin-polarised, 4 steps): 2.9 min on 16 vCPUs (Intel Xeon).", "VASP, rVV10 single point with band energies (5 atoms, 512 k-points, bands at 153 k-points): 81 s on 16 vCPUs (Intel Xeon).", "Together these used 5.7 vCPU-hours."]}}